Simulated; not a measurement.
{"formula": "Ba3InSe4Br", "space_group": "I4/mcm", "property": "point defect", "of": {"defect": "Br vacancy"}, "method": {"name": "r²SCAN+rVV10 supercell at one k-point, searched from several starting structures in PBEsol, corrected for its size, and set against HSE06's band edges", "program": "VASP 6.6.1, with our DFT code for the band edges and the permittivity, and pydefect 0.10.1 for the correction", "known_error": "Seven anion vacancies' levels were 0.6 eV from measured ones on average; formation energies were 0.5 eV off for Schottky and Frenkel pairs, nearly all in halides, and a like calculation of neutral oxygen vacancies was 0.8 eV off."}, "notes": ["Charges from +1 to −1 were calculated, in a supercell of 54 atoms whose images lie 9.7 Å apart. There, at one mean-value k-point, away from Γ, VASP relaxed seven defect structures with PBEsol, and then, with r²SCAN+rVV10, the best at each charge that the defect held. A relaxation stops, often at its first step in the second functional, once it is predicted to gain under 4 meV more in the first or 8 meV in the second, and that gain is counted. One that runs out of steps may have up to 50 meV left. The size correction (after Kumagai and Oba) uses a static permittivity of 16 to 20 by axis.", "The remaining notes are on the crystal's structure and ground state.", "The gap in r²SCAN+rVV10 is typically 20 to 30% too narrow, by our tests."], "caution": "Some of these results are doubtful; see the notes after them.", "structure": {"cell": {"a": 8.663, "c": 14.992}, "sites": [["Ba", "4a", 0, 0, 0.25], ["Ba", "8h", 0.1506, 0.6506, 0], ["In", "4b", 0, 0.5, 0.25], ["Se", "16l", 0.1614, 0.6614, 0.3578], ["Br", "4c", 0, 0, 0]], "relaxed_in": "r²SCAN+rVV10", "starting_structure": "a calculated one from the Open Quantum Materials Database"}, "values": {"host_band_gap_eV": 3.15, "stable_charges": [1, -1], "transition_levels": [{"charges": "+1/-1", "above_valence_band_eV": 1.95, "below_conduction_band_eV": 1.2}], "formation_energy_with_fermi_level_at_valence_band_top_eV": {"+1": -0.91, "0": 1.72, "-1": 2.99}, "formation_energy_with_fermi_level_in_mid_gap_eV": 0.67, "growth_for_these_energies": {"favours_the_defect": "most", "chemical_potentials_from_elements_at_0_K_eV": {"Br": -2.15}, "in_equilibrium_with": ["elemental In", "solid BaSe from the Materials Project", "solid Ba₂In₂Se₅ from the Materials Project"]}, "opposite_growth": {"chemical_potentials_from_elements_at_0_K_eV": {"Br": -1.49}, "in_equilibrium_with": ["solid BaBr₂ from the Materials Project", "solid Ba₂In₂Se₅ from the Materials Project", "solid BaSe₃ from the Materials Project"], "adds_to_formation_energy_eV": 0.66}}, "ground_state": {"method": "r²SCAN+rVV10", "program": "our DFT code", "energy_above_hull_meV_per_atom": 0, "magnetic_order": "none"}, "notes_on_the_results": {"notes": ["Aligned by the mean electrostatic potential, HSE06's valence-band top lies 0.31 eV below r²SCAN+rVV10's, and its conduction-band bottom 0.20 eV above r²SCAN+rVV10's, whose gap is 2.64 eV with the supercell's settings. Unless it is said below, a deep level stays put while those edges move, so its depth changes by that edge's shift.", "The level (+1/−1) takes more than one electron at once (negative U), and there the charge 0 lies 0.68 eV higher.", "At a charge of +1, its 6 nearest Ba (at first 3.30 to 3.75 Å away) move about 0.1 Å outwards, and its 8 nearest Se (at first 3.89 Å away) move about 0.15 Å inwards. At a charge of −1, one Se atom nearby moves 3.7 Å, into the empty site, and then has 6 Ba at 3.17 to 3.58 Å.", "At a charge of +1 at least one starting structure didn't settle, or rearranged the whole cell, and is left out.", "Br₂ is taken as no richer than at 1000 K and 1 bar, and all else is at 0 K. With the Fermi level less than 0.91 eV above the valence-band top, or less than 0.15 eV below the conduction-band bottom, its energy is below zero, so it would form until it had pushed the Fermi level back.", "At a charge of −1 it has in effect become Se on Br's site beside a vacancy of Se. No barrier to that change was calculated, so a plain vacancy may persist, with other levels. Only the nearest neighbours are listed, so longer bonds may be left out. HSE06 often makes so wide a gap too narrow, by a few tenths of an eV or, in the widest, by over 2 eV, so levels may lie further from one edge or both than is given, and one just inside the true gap may be missed. The edges' error also passes into the formation energies of charged states, and of those with a shallow or localised carrier."]}, "run_times": {"this_property": ["Our DFT code, r²SCAN single point, 2 runs (18 atoms): 13 s (16 k-points) and 21 s (75 k-points) on 4 vCPUs (AMD EPYC).", "Our DFT code, r²SCAN single point with band energies (18 atoms, 16 k-points, bands at 37 k-points): 15 s on 16 vCPUs (AMD EPYC).", "Our DFT code, r²SCAN single point with band energies, 2 runs (18 atoms, 16 k-points): 19 s (bands at 6 k-points) and 26 s (bands at 13 k-points) on 4 vCPUs (AMD EPYC).", "Our DFT code, HSE06 single point with band energies (18 atoms, 16 k-points, bands at 2 k-points): 2.0 min on 16 vCPUs (Intel Xeon).", "Our DFT code, r²SCAN single point with band energies (18 atoms, 32 k-points, bands at 4 k-points): 9 s on 4 vCPUs (AMD EPYC).", "Our DFT code, r²SCAN DFPT Γ-point phonons, permittivity and Born charges with their ground state (18 atoms, 32 k-points, further k-points of its own for the field's response): 92 s on 16 vCPUs (Intel Xeon).", "pydefect, finite-size charge corrections, 12 runs: 2 to 6 s each on 4 vCPUs, summing to 34 s.", "Its runs, timed or not, include those on the perfect crystal, and any on an element, but not those behind its hull of competing phases."]}}